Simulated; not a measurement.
{"formula": "Na5AuO4", "space_group": "C2/m", "property": "effective masses", "method": {"name": "r²SCAN without spin–orbit coupling or phonons, as the bare bands' conductivity masses, averaged over each edge's carriers at 300 K", "program": "The DFT code and BoltzTraP2 26.3.1"}, "notes": ["A carrier's mass is the harmonic mean over directions.", "The distance to the next band is the least at one k-point, among the states within 0.1 eV of the edge.", "Spin–orbit coupling on its heavy atoms can change the masses markedly.", "Coordinates of k are in the reciprocal axes of the conventional cell.", "The remaining notes are on the crystal's structure and ground state.", "In our tests on compounds of Rh, Ir, Pd, Pt or Au with oxygen or a halogen, the gap in r²SCAN was typically 30 to 50% narrower than HSE06's, which may itself be too wide."], "caution": "Some of these results are doubtful; see the notes after them.", "values": {"electron_mass_mₑ": 1.2, "electron_masses_by_direction_mₑ": {"at 2° from [101]": 0.64, "along b": 1.3, "at 2° from [10−1]": 5.5}, "electron_density_of_states_mass_mₑ": 1.7, "effective_density_of_conduction_states_at_300_K_per_cm3": 5.8e+19, "conduction_bottom_at": "zone-boundary point k = (0, 1, 0.5)", "distance_to_the_next_conduction_band_eV": 0.58, "hole_mass_mₑ": 3.2, "hole_masses_by_direction_mₑ": {"along [101]": 1.7, "along b": 3.6, "along [10−1]": 13}, "hole_density_of_states_mass_mₑ": 4.0, "effective_density_of_valence_states_at_300_K_per_cm3": 2e+20, "valence_top_at": "zone-boundary point k = (0, 1, 0.5)", "distance_to_the_next_valence_band_eV": 0.13}, "structure": {"cell": {"a": 5.478, "b": 10.196, "c": 5.494, "beta": 108.58}, "sites": [["Na", "2a", 0, 0, 0], ["Na", "4g", 0, 0.2961, 0], ["Na", "4h", 0, 0.1888, 0.5], ["Au", "2d", 0, 0.5, 0.5], ["O", "8j", 0.2225, 0.3601, 0.7329]], "relaxed_in": "r²SCAN", "starting_structure": "a calculated one, made by putting other elements into a structure from the Materials Project or the Crystallography Open Database and relaxing it with the learned potential PET-OMat"}, "ground_state": {"method": "r²SCAN", "program": "dft", "energy_above_hull_meV_per_atom": 0, "magnetic_order": "none"}, "notes_on_the_results": {"notes": ["HSE06 puts the conduction bottom at Γ, so the electrons' masses may differ from these."], "on_the_method": {"known_error": "We have no test on bands as narrow as its holes', whose masses depend strongly on the functional, and whose real carriers often hop as small polarons."}}, "run_times": {"this_property": ["r²SCAN single point with band energies (10 atoms, 80 k-points, bands at 109 k-points): 17 s on 4 vCPUs (Intel Xeon).", "r²SCAN single point with band energies, 4 runs (10 atoms, 80 k-points): from 6 s (bands at 260 k-points) to 17 s (bands at 270 k-points) on 16 vCPUs, summing to 48 s.", "BoltzTraP2, band interpolation and Boltzmann transport (10 atoms, 4 bands, 615 irreducible k-points): 8 s on 4 vCPUs (AMD EPYC).", "Together these used 14 vCPU-minutes."]}}